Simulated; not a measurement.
{"formula": "SrNi2Sn", "space_group": "Pmma", "property": "Mössbauer parameters", "of": {"nucleus": "119Sn"}, "method": {"name": "r²SCAN", "program": "dft", "known_error": "In our tests its isomer shifts missed 27 measured ones by 0.12 mm/s on average, and its splittings were typically a quarter off, and too large for tin(II)."}, "notes": ["The parameters are for atoms at rest. Velocities are for the γ ray of 23.87 keV. The splitting has the sign of eQVzz, for the excited level's tabulated quadrupole moment Q of −132 mb (Stone, IAEA, INDC(NDS)-0833, 2021).", "The isomer shift is against CaSnO₃ or SnO₂, from the density at the nucleus by a straight line that is fitted to the measured shifts of 27 sites. How well it ranks similar crystals hasn't been tested.", "Spin–orbit coupling is left out, which can move the gradients at and beside Sn. In our tests it moved some heavy elements' by next to nothing, and Bi's in Bi₂Se₃ by over half."], "caution": "The crystal's structure or ground state is in some doubt; see the notes after the results.", "values": {"sites": {"Sn": {"isomer_shift_mm_per_s": 1.96, "quadrupole_splitting_mm_per_s": 0.63, "Vzz_1e21_V_per_m2": -7.53, "asymmetry": 0.25, "Vzz_axis": "along c"}}}, "structure": {"cell": {"a": 5.401, "b": 4.033, "c": 7.449}, "sites": [["Sr", "2e", 0.25, 0, 0.3029], ["Ni", "2b", 0, 0.5, 0], ["Ni", "2e", 0.25, 0, 0.9152], ["Sn", "2f", 0.25, 0.5, 0.704]], "relaxed_in": "r²SCAN", "starting_structure": "a calculated one from the Alexandria database"}, "ground_state": {"method": "r²SCAN", "program": "dft", "energy_above_hull_meV_per_atom": 119, "magnetic_order": "none"}, "notes_on_the_results": {"notes": ["By Löwdin's projections, Sn's valence shell holds 1.40 s and 3.00 p electrons, of which the p orbital along the axis of Vzz holds 1.06 electrons, and the two across it 0.97 each on average. These counts move charge from anions to cations, so they compare only between sites with like neighbours, and to about 0.03 electron. In our tests an imbalance of under 0.2 electron followed the gradient poorly. In a few test crystals an s electron was worth about +3.6 mm/s of shift, and a p electron −0.4.", "The remaining notes are on the crystal's structure and ground state.", "Another structure of this formula, one built by analogy with a form of SrNi₂Ge, in space group P6_3/mmc, lies 43 meV per atom below the crystal."]}, "run_times": {"this_property": ["r²SCAN single point with electric field gradients, 2 runs (8 atoms): 58 s (2,400 k-points) and 65 s (1,188 k-points) on 16 vCPUs (Intel Xeon).", "r²SCAN single point (8 atoms, 540 k-points): 71 s on 4 vCPUs (Intel Xeon).", "Together these used 38 vCPU-minutes."]}}